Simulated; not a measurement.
{"formula": "Ca2Pt9Al16", "space_group": "Immm", "property": "relaxed structure and formation energy", "method": {"name": "r²SCAN", "program": "our DFT code", "known_error": "On alloys and other crystals with few anions or none in our tests, it missed measured formation enthalpies by 0.05 eV per atom and volumes by 1.5% on average. Its competing phases and elements may have used any of our builds. Put on one zero, their energies agreed within 0.13 meV per atom in nine of ten, but about one magnetic run in fifty ended in another state."}, "notes": ["A learned potential took the relaxation's first steps, and DFT finished it. No distortion of lower symmetry was looked for, except any that an order of spins or orbitals brings, so the crystal may be unstable against one.", "The values with spin–orbit coupling rest on a further run, with no atom moved. All the others leave it out. In our tests on six compounds, our DFT code and VASP differed by 0.01 eV per atom on average in the coupling's effect on the formation energy.", "The hull is built from a list of measured and predicted phases of these elements, in the same method. Most of those were relaxed by a learned potential and then loosely by DFT, which in a few left the potential's cell as it was.", "In our tests the cohesive energies of 22 transition metals missed by 0.4 eV per atom on average, and a compound carries its elements' errors in proportion.", "The states at the Fermi level are averaged over about 0.1 eV.", "A label such as Pt1 counts that element's sites, in the structure's order.", "The formation energy is relative to fcc Ca, fcc Pt and fcc Al.", "Our list of phases has no other structure of this formula, so none was compared."], "structure": {"cell": {"a": 4.145, "b": 11.884, "c": 18.316}, "sites": [["Ca", "4i", 0, 0, 0.2289], ["Pt", "2a", 0, 0, 0], ["Pt", "4h", 0, 0.251, 0.5], ["Pt", "4j", 0.5, 0, 0.377], ["Pt", "8l", 0, 0.3133, 0.3408], ["Al", "4g", 0, 0.3845, 0], ["Al", "4j", 0.5, 0, 0.0871], ["Al", "8l", 0, 0.1183, 0.3921], ["Al", "8l", 0, 0.1698, 0.0805], ["Al", "8l", 0, 0.308, 0.2052]], "relaxed_in": "r²SCAN", "before_relaxation": {"source": "a guess, made by putting other elements into another crystal's structure, and relaxing or resizing it with learned potentials", "space_group": "Immm", "cell": {"a": 4.162, "b": 11.959, "c": 18.23}, "sites": [["Ca", "4i", 0, 0, 0.2276], ["Pt", "2a", 0, 0, 0], ["Pt", "4h", 0, 0.2485, 0.5], ["Pt", "4j", 0.5, 0, 0.3765], ["Pt", "8l", 0, 0.3132, 0.3412], ["Al", "4g", 0, 0.3858, 0], ["Al", "4j", 0.5, 0, 0.0862], ["Al", "8l", 0, 0.1179, 0.3923], ["Al", "8l", 0, 0.1718, 0.0792], ["Al", "8l", 0, 0.3083, 0.2046]]}}, "values": {"formation_energy_eV_per_atom": -1.011, "energy_above_hull_meV_per_atom": 6, "cohesive_energy_eV_per_atom": 5.19, "band_gap_eV": 0.0, "states_at_fermi_level_per_eV_per_atom": 0.31, "unenhanced_sommerfeld_coefficient_mJ_per_K2_per_mol_of_atoms": 0.74, "density_g_per_cm3": 8.35, "volume_Å3_per_atom": 16.71, "magnetic_order": "none", "formation_energy_with_spin_orbit_eV_per_atom": -1.001, "band_gap_with_spin_orbit_eV": 0.0, "states_at_fermi_level_with_spin_orbit_per_eV_per_atom": 0.29, "dimensions_of_bonding": 3, "is_polar": false, "nearest_neighbours_Å": {"Pt–Al": 2.48, "Ca–Pt": 3.29}, "neighbours": {"Ca": "6 Pt (4 at 3.29 and 2 at 3.41 Å) and 12 Al at 3.30 to 3.69 Å", "Pt1": "8 Al (4 at 2.50 and 4 at 2.61 Å) [cube]", "Pt2": "8 Al (2 at 2.53, 2 at 2.62 and 4 at 2.71 Å) and 2 Pt at 3.01 Å", "Pt3": "8 Al (4 at 2.52, 2 at 2.64 and 2 at 2.73 Å) and 2 Ca at 3.41 Å", "Pt4": "7 Al at 2.48 to 2.66 Å, 1 Pt at 3.01 Å and 2 Ca at 3.29 Å", "Al1": "4 Pt (2 at 2.62 and 2 at 2.64 Å) and 7 Al (1 at 2.74, 4 at 2.86 and 2 at 2.95 Å)", "Al2": "4 Pt (2 at 2.58 and 2 at 2.61 Å), 5 Al (4 at 2.90 and 1 at 3.19 Å) and 2 Ca at 3.32 Å", "Al3": "4 Pt (1 at 2.50, 2 at 2.52 and 1 at 2.53 Å), 5 Al (1 at 2.81, 2 at 2.86 and 2 at 2.87 Å) and 1 Ca at 3.30 Å [2 more Al at 3.30 Å]", "Al4": "5 Pt (1 at 2.50, 2 at 2.53 and 2 at 2.71 Å), 7 Al at 2.81 to 3.30 Å and 1 Ca at 3.39 Å", "Al5": "4 Pt (1 at 2.48, 2 at 2.66 and 1 at 2.73 Å), 5 Al (1 at 2.81, 2 at 2.87 and 2 at 2.98 Å) and 3 Ca (2 at 3.31 and 1 at 3.69 Å)"}, "lowest_mixture_of_other_formulas": [{"formula": "Pt2Al3", "space_group": "P-3m1", "share_of_atoms": 0.397, "formation_energy_eV_per_atom": -1.083, "structure_is_from": "the Materials Project"}, {"formula": "CaPt3Al5", "space_group": "Pnma", "share_of_atoms": 0.381, "formation_energy_eV_per_atom": -1.036, "structure_is_by_analogy": true}, {"formula": "Ca2Pt3Al9", "space_group": "Cmcm", "share_of_atoms": 0.222, "formation_energy_eV_per_atom": -0.869}], "energy_above_that_mixture_meV_per_atom": 6}, "notes_on_the_results": {"notes": ["The relaxed crystal is itself among the listed phases, one built by analogy with a form of Ce₂Pt₉Al₁₆.", "No lower state came from starting with parallel spins."]}, "run_times": {"relaxation_and_ground_state": ["The learned potential PET-MAD, first guess at the structure, which DFT may not use (27 atoms): 17 s on 4 vCPUs (Intel Xeon).", "Our DFT code, r²SCAN single point (27 atoms, 24 k-points, spin-polarised): 22 s on 4 vCPUs (AMD EPYC).", "Our DFT code, r²SCAN single point, 4 runs (27 atoms): from 6 s (81 k-points, light settings) to 14 s (216 k-points) on 16 vCPUs (AMD EPYC), summing to 44 s.", "Our DFT code, r²SCAN relaxation, 2 runs (27 atoms): 16 s (80 k-points, 6 steps) and 23 s (216 k-points, 5 steps) on 16 vCPUs (AMD EPYC).", "Our DFT code, r²SCAN single point with band energies (27 atoms, 144 k-points, bands at 117 k-points): 29 s on 16 vCPUs (AMD EPYC).", "Our DFT code, r²SCAN single point with density of states (27 atoms, 48 k-points, 384-point k-mesh for the density of states): 17 s on 16 vCPUs (AMD EPYC).", "Our DFT code, r²SCAN+SOC single point with density of states (27 atoms, 48 k-points, 384-point k-mesh for the density of states): 74 s on 16 vCPUs (AMD EPYC).", "Together these used 57 vCPU-minutes."]}}